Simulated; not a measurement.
{"formula": "C7H13EuN2O12", "space_group": "P-1", "property": "orbital make-up of the electronic states", "method": {"name": "r²SCAN+rVV10, with Löwdin's projections of the states", "program": "our DFT code", "known_error": "In our tests on 61 crystals, our DFT code and VASP agreed within 0.05 eV on a centre and 1 point on a share nine times in ten, but another choice of orbitals often changes a share by 10 to 60% of itself, and typically moves a centre by 0.1 eV, or by 0.3 for an early metal's d and 0.7 for a metal's p."}, "notes": ["Our DFT code projects the states on free atoms' orbitals, made orthogonal by Löwdin's method, and our own script averages over energy, so counts and shares are approximate.", "A shell's centre is the mean energy of the middle 80% of its filled states, over all its element's atoms, and its marks are the means around their 10% and 90% points. Its count includes its share of the bonds, so a formally empty shell has one too.", "What a shell has below the lowest energy that is counted, as in the 2s bands of N, O and F, is left out, so its count can be short.", "Energies are from the valence-band top, and states are counted down to −12 eV. A shell may have gaps between its marks, so its centre is a mean and needn't be a level. Weight in a distant band can pull a mark far out, and the centre too.", "The shares of the highest filled and the lowest empty state are means over any states that are degenerate with them. Those within 0.3 eV can differ, since a flatter band nearby can outweigh that state.", "The rest of the states lies in shells that aren't named, such as most elements' outer s, or in no orbital, as between the atoms. Most metals' empty p shells aren't projected on, so their neighbours' counts and shares take in part of that weight.", "The d shell of Eu is wide enough to take in part of the neighbours' states, so its weight in the filled states can be too high.", "These states are calculated without spin–orbit coupling, which would split Eu 4f.", "The remaining notes are on the crystal's structure and ground state.", "r²SCAN puts Eu's filled 4f levels too high, which narrows the gap of a compound of divalent Eu or closes it, and its volume can be 5% too small. It also binds trivalent Eu too weakly, by about 0.6 eV for each Eu atom beyond its usual error, in our test against measurement.", "Beside the open 4f shell of trivalent Ce, Eu or Yb, the gap in r²SCAN+rVV10 usually opens at the 4f levels, and was 4 to 8 times too narrow in our tests on five oxides.", "r²SCAN+rVV10 can choose the wrong magnetic order, or give one to a crystal that really has none."], "caution": "The crystal's structure or ground state is in some doubt; see the notes after the results.", "values": {"filled_shells": {"N 2p": {"electrons_per_atom": 3.3, "centre_eV": -3.94, "lower_mark_eV": -8.3, "upper_mark_eV": -1.0}, "H 1s": {"electrons_per_atom": 0.4, "centre_eV": -6.75, "lower_mark_eV": -8.1, "upper_mark_eV": -3.9}, "Eu 5d": {"electrons_per_atom": 1.2, "centre_eV": -3.9, "lower_mark_eV": -7.2, "upper_mark_eV": -1.1}, "Eu 4f": {"electrons_per_atom": 6.1, "centre_eV": -1.03, "lower_mark_eV": -1.8, "upper_mark_eV": -0.4}, "C 2p": {"electrons_per_atom": 2.1, "centre_eV": -5.58, "lower_mark_eV": -9.4, "upper_mark_eV": -1.2}, "O 2p": {"electrons_per_atom": 4.8, "centre_eV": -3.35, "lower_mark_eV": -7.3, "upper_mark_eV": -0.8}}, "shares_within_0.3_eV_of_the_valence_band_top_percent": {"O 2p": 45, "N 2p": 19, "C 2p": 14, "Eu 4f": 13, "Eu 5d": 1, "H 1s": 1, "the rest": 7}, "shares_within_0.3_eV_of_the_conduction_band_bottom_percent": {"Eu 4f": 89, "O 2p": 7, "N 2p": 1, "C 2p": 1, "the rest": 2}, "shares_of_the_highest_filled_state_percent": {"O 2p": 41, "N 2p": 22, "C 2p": 14, "Eu 4f": 13, "H 1s": 1, "Eu 5d": 1, "the rest": 8}, "shares_of_the_lowest_empty_state_percent": {"Eu 4f": 89, "O 2p": 7, "N 2p": 1, "C 2p": 1, "the rest": 1}, "other_spins_edge_below_the_valence_band_top_eV": 0.09, "other_spins_edge_above_the_conduction_band_bottom_eV": 2.39, "top_and_bottom_have_opposite_spins": false}, "structure": {"cell": {"a": 9.314, "b": 10.958, "c": 13.433, "alpha": 89.04, "beta": 87.91, "gamma": 67.26}, "sites": [["N", "2i", 0.0965, 0.3509, 0.3708], ["N", "2i", 0.0987, 0.3431, 0.873], ["N", "2i", 0.2202, 0.5711, 0.1138], ["N", "2i", 0.222, 0.5655, 0.6302], ["H", "2i", 0.0712, 0.0235, 0.1183], ["H", "2i", 0.0756, 0.0162, 0.6166], ["H", "2i", 0.107, 0.1523, 0.1159], ["H", "2i", 0.1127, 0.1439, 0.6179], ["H", "2i", 0.177, 0.744, 0.3805], ["H", "2i", 0.1865, 0.7641, 0.6302], ["H", "2i", 0.1884, 0.7316, 0.8762], ["H", "2i", 0.188, 0.7684, 0.112], ["H", "2i", 0.2109, 0.8734, 0.383], ["H", "2i", 0.2233, 0.8601, 0.874], ["H", "2i", 0.3095, 0.9789, 0.1895], ["H", "2i", 0.3116, 0.9657, 0.6874], ["H", "2i", 0.3198, 0.9721, 0.0399], ["H", "2i", 0.3265, 0.9678, 0.5354], ["H", "2i", 0.3763, 0.7037, 0.2874], ["H", "2i", 0.3881, 0.6959, 0.4729], ["H", "2i", 0.3935, 0.5844, 0.7008], ["H", "2i", 0.3978, 0.6757, 0.7878], ["H", "2i", 0.4023, 0.6887, 0.9714], ["H", "2i", 0.4033, 0.9601, 0.2849], ["H", "2i", 0.4062, 0.9492, 0.7821], ["H", "2i", 0.4197, 0.5712, 0.5404], ["H", "2i", 0.4238, 0.5775, 0.0501], ["H", "2i", 0.4413, 0.5657, 0.232], ["H", "2i", 0.4498, 0.9323, 0.9566], ["H", "2i", 0.4646, 0.9241, 0.4569], ["Eu", "2i", 0.3922, 0.2738, 0.3714], ["Eu", "2i", 0.396, 0.2646, 0.8721], ["C", "2i", 0.0079, 0.4792, 0.3716], ["C", "2i", 0.0113, 0.4717, 0.874], ["C", "2i", 0.0308, 0.2632, 0.3715], ["C", "2i", 0.0319, 0.2559, 0.8769], ["C", "2i", 0.0988, 0.5669, 0.3727], ["C", "2i", 0.1036, 0.5581, 0.8679], ["C", "2i", 0.1304, 0.6938, 0.6295], ["C", "2i", 0.1299, 0.6996, 0.1159], ["C", "2i", 0.1411, 0.1209, 0.3726], ["C", "2i", 0.1425, 0.1131, 0.8725], ["C", "2i", 0.1517, 0.4839, 0.1198], ["C", "2i", 0.1548, 0.4772, 0.6284], ["C", "2i", 0.2583, 0.3382, 0.1206], ["C", "2i", 0.26, 0.3316, 0.6232], ["O", "2i", 0.0274, 0.6894, 0.367], ["O", "2i", 0.0328, 0.6811, 0.8672], ["O", "2i", 0.0862, 0.0336, 0.3732], ["O", "2i", 0.0891, 0.025, 0.8712], ["O", "2i", 0.1552, 0.0562, 0.113], ["O", "2i", 0.1602, 0.048, 0.6119], ["O", "2i", 0.2443, 0.5079, 0.3793], ["O", "2i", 0.2497, 0.4985, 0.8633], ["O", "2i", 0.2615, 0.7761, 0.3869], ["O", "2i", 0.274, 0.7631, 0.8787], ["O", "2i", 0.2843, 0.1013, 0.3725], ["O", "2i", 0.285, 0.2822, 0.5379], ["O", "2i", 0.286, 0.0937, 0.8693], ["O", "2i", 0.2867, 0.2785, 0.0394], ["O", "2i", 0.31, 0.2891, 0.203], ["O", "2i", 0.3125, 0.2725, 0.702], ["O", "2i", 0.4064, 0.9057, 0.7197], ["O", "2i", 0.4077, 0.9221, 0.2196], ["O", "2i", 0.4227, 0.9055, 0.0209], ["O", "2i", 0.4302, 0.9007, 0.5202], ["O", "2i", 0.4386, 0.6552, 0.229], ["O", "2i", 0.4615, 0.6369, 0.5213], ["O", "2i", 0.4625, 0.6186, 0.7329], ["O", "2i", 0.4747, 0.633, 0.021]], "relaxed_in": "r²SCAN+rVV10", "starting_structure": "a measured one from the Crystallography Open Database"}, "ground_state": {"method": "r²SCAN+rVV10", "program": "our DFT code", "energy_above_hull_meV_per_atom": 113, "magnetic_order": "ferromagnetic", "kind_of_order_is_decided_in_this_method": false}, "notes_on_the_results": {"notes": ["The remaining notes are on the crystal's structure and ground state.", "The crystal's relaxation began in space group P2_1/m with 70 atoms in the primitive cell, and didn't keep that symmetry.", "Its Eu has a moment of about 6 μB, which marks it as trivalent, or nearly so. The real trivalent ion has no moment in its ground state, since its orbital moment, which is left out here, cancels its spin. r²SCAN+rVV10 also puts its one empty majority-spin 4f level at or just above the Fermi level, which closes any real gap or makes it far too narrow.", "The magnetic order is undecided, since the lowest states are too close to rank with confidence."]}, "run_times": {"this_property": ["Our DFT code, r²SCAN+rVV10 single point with density of states (140 atoms, 36 k-points, 210-point k-mesh for the density of states, spin-polarised): 66 min on 16 vCPUs (AMD EPYC)."]}}